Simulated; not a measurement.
{"fragment": "Br", "formula": "Br", "covered_by": "Br*, 6 in the cell, or 5.3 a nm²", "face": "Mo(110)", "about": "Part of a network of reactions for the thermal atomic layer deposition of Mo on itself. The slab was cut from the crystal at rev-vdW-DF2's lattice (a = 3.149 Å), and is 6.7 Å thick, with its lowest 50% of atoms held. In rev-vdW-DF2's tests of this slab with Cl, CO and an adatom, a finer k-mesh than the energies' moved an energy of adsorption by up to 0.03 eV (1.5%), a wider cell (where the site was the same) by 0.02 eV (0.8%), and more held layers by 0.02 eV (0.9%), where the percentages are of those energies' mean size. ", "method": "Plane-wave PAW DFT in our DFT code. rev-vdW-DF2 made the structures and vibrations, from starts that learned potentials proposed, and r²SCAN+rVV10, optB88-vdW and RPBE are single points on those structures. optB88-vdW is close kin to rev-vdW-DF2, so their agreement shows little. RPBE has no dispersion, so it binds large fragments too weakly, to the slab and to each other. A star marks what is adsorbed. Energies are electronic, with no zero-point energy unless they say so. PET-MAD ran with D3 dispersion. The slab is Mo64, with its lowest 32 atoms held, in a cell of 1.12 nm² by 22.5 Å, with a dipole correction. Its k-mesh is 2×2 shifted for structures and 3×3 for energies, which are extrapolated from a Gaussian smearing of 0.2 eV. Each energy had a search for lower electronic states. rev-vdW-DF2's also tested for a magnet, and the other methods have spin only where it found one. In a bond or a structure the slab's atoms are marked (s) and the layer's (l), and z is from the slab's highest atom under the layer alone. Atoms count as bonded within 1.22 times the sum of their covalent radii plus 0.1 Å, and hollows of different stacking aren't told apart. Wavenumbers are with the slab held still, so by the reduced mass the stretch of a bond to one of its atoms is too low, by up to about half where that atom is much the lighter. The layer is held still too, so the stretch of a heavy atom's bond to one of its light atoms can be several times too low. The layer's copies are spectators, and whatever the equation names is added to them. Every structure has that same count, which stay whole on the slab but are arranged anew, and its energy is taken against the layer alone, as its own search arranged it, which needn't be the lowest way. What is added can squeeze the spectators into the rest of a small cell, which can cost more than on a wide face at this coverage. Only a metal atom that is added, bare or in a complex, may bond to spectators, and not if one of its ligands is their like. Any other bond to one counts as another species, and so as another step. Whether such a layer would form, or last at a process's temperature, isn't tested here.", "the_layer_alone_in_rev-vdW-DF2": {"copies_by_their_bonds": {"Br to 3 Mo": 6}}, "known_errors": ["Against 9 binding energies of H, O and small molecules on Ru, Rh and Ir, derived from measurements, the mean absolute error was 0.33 eV (29% of the mean size) in rev-vdW-DF2, 0.49 (43%) in r²SCAN+rVV10, 0.33 (29%) in optB88-vdW and 0.29 (25%) in RPBE. In rev-vdW-DF2, all of them were too strong. RPBE's error is mostly that of NH₃ and two alkanes, which it binds too weakly or not at all. In rev-vdW-DF2, 7 differences between them of over 0.2 eV (0.61 on average) were 25% off, and 100% had the right sign. So rev-vdW-DF2 missed our pass mark (0.2 eV and 25%, with differences under 50% off and 85% right in sign). Trends between faces are barely tested. No measured case had a halogen, a precursor or a large ligand, or was on Mo or a compound.", "That check is of clean faces. Among spectators only two values were checked, water's binding among O on Ru and CO's barrier to burning among O on Rh (with 0.44 of a layer, against the measured 0.5), and the mean absolute error was 0.18 eV (20% of the mean size) in rev-vdW-DF2, 0.33 (37%) in r²SCAN+rVV10, 0.18 (21%) in optB88-vdW and 0.27 (30%) in RPBE. These are too few for a pass.", "A lower arrangement may exist. A fragment that is no step's reactant has seldom had such a start.", "Of 161 random states and tops on covered faces, a search twice as long from another seed found one lower by over 0.1 eV for 29 (18%), by 1.12 eV at most, and only a higher one for 25. It found one for 1 of the 2 that had none.", "In 14 random cases with no spin in the narrower cells, VASP's r²SCAN+rVV10 gave the saddles' heights over their two ends within 0.008 eV of this program's on average (1.0% of their mean size), and 0.04 eV at worst."], "search": "The learned potential PET-MAD relaxed 56 starts, and then 32 changes to the lowest. Another learned potential relaxed the lowest again. DFT relaxed 4 of the proposed structures.", "reaction": "Br(g) → Br*", "its_energy_eV": {"covered": {"rev-vdW-DF2": -3.45, "r²SCAN+rVV10": -3.6, "optB88-vdW": -3.42, "RPBE": -2.69, "range": "0.91 eV, 28% of their mean size (0.18 eV without RPBE)", "signs": "agree"}, "clean": {"rev-vdW-DF2": -4.06, "r²SCAN+rVV10": -4.24, "optB88-vdW": -4.02, "RPBE": -3.45}}, "rise_from_the_clean_face_eV": {"rev-vdW-DF2": 0.6, "r²SCAN+rVV10": 0.64, "optB88-vdW": 0.6, "RPBE": 0.76, "range": "0.16 eV, 25% of their mean size (0.04 eV without RPBE)", "signs": "agree"}, "in_rev-vdW-DF2": {"bonded": "Br to 3 Mo", "bonded_on_the_clean_face": "Br to 3 Mo", "bonds_to_the_slab_Å": {"Br1–Mo(s)": [2.6, 2.75, 2.77]}, "bader_charge_e": -0.48, "work_function_eV": {"the_layer_alone": 4.43, "with_it": 4.38}, "wavenumbers_cm-1": "86 90 160", "to_the_nearest_spectators_Å": ["Br1–Br(l) 3.71", "Br1–Br(l) 3.72", "Br1–Br(l) 4.07"], "structure_Å": "Br1 0.00 0.00 2.10; Mo(s) -0.16 -1.80 0.03; Mo(s) -1.07 0.79 -0.13; Mo(s) 1.68 0.75 0.04; Br(l) 3.42 1.45 2.10; Br(l) -0.44 -3.69 2.04; Br(l) -3.94 -1.03 2.09"}, "run_times": ["a search for a fragment's layers with the learned potential PET-MAD (78 atoms): 1,186 s on 16 vCPUs (AMD EPYC).", "anneals by molecular dynamics, and relaxations with a learned potential, and not DFT, 2 runs (70 to 71 atoms): 87 to 137 s each on one shared H100.", "relaxations with a learned potential, and not DFT, 3 runs (70 to 71 atoms): 1 to 3 s each on one shared H100.", "rev-vdW-DF2 relaxation of a slab in our DFT code, 13 runs (70 to 71 atoms): 24 to 111 s each on 16 vCPUs (AMD EPYC, Intel Xeon).", "rev-vdW-DF2 single point on a slab in our DFT code, with a search for lower electronic states, 4 runs (70 to 71 atoms): 38 to 364 s each on 16 vCPUs (AMD EPYC, Intel Xeon).", "a search for a fragment's poses with the learned potential PET-MAD (65 atoms): 26 s on 16 vCPUs (AMD EPYC).", "a search for a fragment's poses among spectators with the learned potential PET-MAD (71 atoms): 110 s on 16 vCPUs (AMD EPYC).", "r²SCAN+rVV10 single point on a slab in our DFT code, with a search for lower electronic states, 2 runs (70 to 71 atoms): 92 to 255 s each on 16 vCPUs (AMD EPYC, Intel Xeon).", "optB88-vdW single point on a slab in our DFT code, with a search for lower electronic states, 2 runs (70 to 71 atoms): 28 to 50 s each on 16 vCPUs (AMD EPYC).", "RPBE single point on a slab in our DFT code, with a search for lower electronic states, 2 runs (70 to 71 atoms): 28 to 29 s each on 16 vCPUs (AMD EPYC).", "rev-vdW-DF2 force constants of an adsorbate by finite differences in our DFT code (71 atoms): 108 s on 16 vCPUs (AMD EPYC)."]}